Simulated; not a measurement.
{"material": "amorphous Si₆₈P₂₆Y₆ oxide", "family": "silicate glasses and oxynitrides", "design": {"base": "Si", "second": "P", "second_percent": 26, "third": "Y", "third_percent": 6, "fourth": null, "fourth_percent": 0, "nitrogen": 0}, "nominal_atomic_percent": {"O": 67.74, "P": 8.39, "Si": 21.94, "Y": 1.94}, "method": "The learned potential PET-MAD-S 1.6 cooled 6 melts of about 98 atoms (starting temperature 4000 to 4400 K) at 87 to 98 K/ps, with its pressure corrected to DFT's, to 45% of their starting temperature, and then to 300 K in a few ps. r²SCAN+rVV10 then relaxed each glass's atoms and volume at 0 K. Springs kept the hot anions from pairing. So fast a quench leaves more disorder than a real glass has, and the composition may really crystallise or unmix. VASP then calculated the cells in r²SCAN+rVV10 at one k-point, without spin. A cell counts as relaxed if no force is over 0.15 eV/Å. A learned potential proposes how the ions follow a strain or a field, and directions in which it slides are pinned. That can leave one cell's modulus a fifth too high. The moduli are Voigt's averages, an upper bound. Neighbours are counted within 1.32 times the cation's usual distance to its three nearest anions, and their means are over the cations. The mean bond length averages each kind of bond's median. The formation energy is from the elements' crystals and molecules, whose runs had their own cutoff and k-meshes, with no correction. The electrons' responses are plain r²SCAN's. The spectrum is of independent electrons on a finer mesh, with the empty bands raised by HSE06's shift. Tauc's line is fitted where α is 30,000 to 200,000 per cm, and no gap is given where it ends well below the cells' lowest transitions. The index is at 633 nm, from ε∞ in a finite field, with that spectrum's dispersion.", "check_against_measurements": {"summary": "Against measurements on dense films and bulk glasses of oxides and oxynitrides, this method's mean error, and its root-mean-square error in a change, were: density 1% low and 5% (45 cases); Young's modulus 18% low and 21% (29 cases); index 1% high and 3% (34 cases); dielectric constant κ 3% low and 37% (76 cases); Tauc gap 13% low and 23% (31 cases, and 1 with no value). Over amorphous materials of all sorts, they were 1% high and 2% for 50 bond lengths, and 1% high and 13% for 53 coordination numbers. No formation energy or thermal conductivity was compared.", "properties": {"density": {"bar": "met", "least_change_taken_as_resolved": "12%"}, "Young's modulus": {"bar": "missed, with an error in a change of 21% (23% among films), against a bar of 11% and 64% for predicting no change", "least_change_taken_as_resolved": "26%"}, "refractive index": {"bar": "missed, with an error in a change of 4.1% among films, against a bar of 3.5% and 19% for predicting no change", "least_change_taken_as_resolved": "7%"}, "dielectric constant κ": {"bar": "missed, with an error in a change of 37% (45% among films), against a bar of 15% and 90% for predicting no change", "least_change_taken_as_resolved": "57%"}, "Tauc gap": {"bar": "missed, with an error in a change of 23%, against a bar of 9% and 39% for predicting no change", "least_change_taken_as_resolved": "26%"}, "mean bond length": {"bar": "missed, with an error in a change of 2.7% among films, against a bar of 2% and 22% for predicting no change", "least_change_taken_as_resolved": "4%"}, "mean coordination number": {"bar": "missed, with an error in a change of 13% (15% among films), against a bar of 10% and 69% for predicting no change", "least_change_taken_as_resolved": "17%"}}}, "density_g_per_cm3": {"mean": 2.473, "standard_error": 0.053, "cells": 6}, "youngs_modulus_gpa": {"mean": 60.226, "standard_error": 4.11, "cells": 6}, "refractive_index": {"mean": 1.506, "standard_error": 0.014, "cells": 4}, "static_dielectric_constant": {"mean": 4.541, "standard_error": 0.184, "cells": 4}, "tauc_gap_ev": {"mean": 7.13, "standard_error": 0.148, "cells": 4}, "mean_coordination": {"mean": 4.143, "standard_error": 0.023, "cells": 6}, "mean_bond_length_angstrom": {"mean": 1.652, "standard_error": 0.005, "cells": 6}, "formation_energy_ev_per_atom": {"mean": -2.819, "standard_error": 0.009, "cells": 6}, "reuss_lower_bound_on_youngs_modulus_gpa": 51.79, "neighbours": {"O": {"P": {"number": 0.494, "median_distance_angstrom": 1.547}, "Si": {"number": 1.327, "median_distance_angstrom": 1.621}, "Y": {"number": 0.151, "median_distance_angstrom": 2.265}}, "P": {"O": {"number": 4.0, "median_distance_angstrom": 1.547}}, "Si": {"O": {"number": 4.085, "median_distance_angstrom": 1.621}}, "Y": {"O": {"number": 5.455, "median_distance_angstrom": 2.265}}}, "spectrum": {"note": "Near and below the gap it includes the defect states that so fast a quench leaves.", "photon_energy_ev": [6.1, 6.6, 7.1, 7.6, 8.1, 8.6, 9.1, 9.6, 10.1], "epsilon_2": [0.002, 0.01, 0.027, 0.084, 0.141, 0.304, 0.522, 0.768, 1.027]}, "notes_on_the_results": {"remarks": ["HSE06's highest filled and lowest empty levels at Γ, which may be a defect's, lie 6.06, 6.81, 5.90, 6.10 eV apart in the cells. It puts the six levels on each side of the gap 1.17 eV further apart, on average, than r²SCAN does.", "Tauc's line is fitted to the cells' mean r²SCAN spectrum of independent electrons, raised by that much, where α is 30,000 to 200,000 cm⁻¹. α first reaches 10,000 cm⁻¹ at 7.35 eV and 100,000 cm⁻¹ at 8.90 eV.", "The cells' own indices are 1.524, 1.503, 1.528, 1.466, and those cells' mean density is 2.467 g/cm³."]}, "run_times": ["melt and quench on the learned potential PET-MAD-S 1.6 (with VASP's single points, to correct its pressure), 6 runs (96 to 100 atoms): 3,367 to 5,491 s each on 4 vCPUs (Intel Xeon).", "r²SCAN+rVV10 relaxation in VASP, 6 runs (96 to 100 atoms): 203 to 877 s each on 16 vCPUs (AMD EPYC, Intel Xeon).", "r²SCAN response to a field in VASP, 4 runs (96 to 100 atoms): 947 to 1,595 s each on 16 vCPUs (AMD EPYC, Intel Xeon).", "r²SCAN response to a field in VASP (again, by damped steps, as the Born charges had missed their sum rule), 4 runs (96 to 100 atoms): 988 to 3,371 s each on 16 vCPUs (AMD EPYC, Intel Xeon).", "r²SCAN+rVV10 force constants in VASP, 4 runs (96 to 100 atoms): 430 to 1,077 s each on 16 vCPUs (AMD EPYC, Intel Xeon).", "r²SCAN+rVV10 elastic constants in VASP, 6 runs (96 to 100 atoms): 886 to 1,231 s each on 16 vCPUs (AMD EPYC, Intel Xeon).", "HSE06 levels in VASP, 4 runs (96 to 100 atoms): 172 to 301 s each on 16 vCPUs (AMD EPYC).", "r²SCAN optical spectrum in VASP, 4 runs (96 to 100 atoms): 576 to 932 s each on 16 vCPUs (AMD EPYC)."]}